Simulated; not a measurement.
{"formula": "NbNi9Ge2", "space_group": "P4/mmm", "property": "electric field gradients and quadrupole couplings", "method": {"name": "r²SCAN", "program": "our DFT code", "known_error": "In our tests on 74 crystals, 83 quadrupole couplings of various elements lay typically 10% from the measured ones, and within 25% four times in five, though small ones can be far off."}, "notes": ["The gradients are for atoms at rest. Vzz is the tensor's principal value of largest size. A coupling is the size of eQVzz/h, for the isotope's tabulated quadrupole moment Q (Stone, IAEA, INDC(NDS)-0833, 2021). A site's number counts its element's sites in the structure's order.", "The gradient at Ni1, Ni2, Ni3 and Ni4 is less sure than the known error says. In our repeats of gradients over 0.3 × 10²¹ V/m² that passed our other checks, our DFT code's and VASP's sizes differed by over a quarter at 17 of 48 sites of Ni and 12 of 44 of Ir, against 4% of all others."], "caution": "Some of these results are doubtful; see the notes after them.", "structure": {"cell": {"a": 3.58, "c": 10.647}, "sites": [["Nb", "1a", 0, 0, 0], ["Ni", "1c", 0.5, 0.5, 0], ["Ni", "2e", 0, 0.5, 0.5], ["Ni", "2h", 0.5, 0.5, 0.3357], ["Ni", "4i", 0, 0.5, 0.1708], ["Ge", "2g", 0, 0, 0.3387]], "relaxed_in": "r²SCAN", "starting_structure": "a calculated one from the Alexandria database"}, "values": {"sites": {"Nb": {"Vzz_1e21_V_per_m2": 2.82, "asymmetry": 0.0, "Vzz_axis": "along c", "isotope": "93Nb", "quadrupole_coupling_size_MHz": 21.9, "highest_NQR_line_MHz": 3.64}, "Ni1": {"Vzz_1e21_V_per_m2": -4.07, "asymmetry": 0.0, "isotope": "61Ni", "quadrupole_coupling_size_MHz": 15.9, "highest_NQR_line_MHz": 7.96}, "Ni2": {"Vzz_1e21_V_per_m2": -4.61, "asymmetry": 0.04, "isotope": "61Ni", "quadrupole_coupling_size_MHz": 18.1, "highest_NQR_line_MHz": 9.04}, "Ni3": {"Vzz_1e21_V_per_m2": -4.6, "asymmetry": 0.0, "isotope": "61Ni", "quadrupole_coupling_size_MHz": 18.0, "highest_NQR_line_MHz": 9.01}, "Ni4": {"Vzz_1e21_V_per_m2": -4.19, "asymmetry": 0.23, "isotope": "61Ni", "quadrupole_coupling_size_MHz": 16.4, "highest_NQR_line_MHz": 8.28}, "Ge": {"Vzz_1e21_V_per_m2": 0.7, "asymmetry": 0.0, "isotope": "73Ge", "quadrupole_coupling_size_MHz": 3.3, "highest_NQR_line_MHz": 0.551}}}, "ground_state": {"method": "r²SCAN", "program": "our DFT code", "energy_above_hull_meV_per_atom": 9, "magnetic_order": "none"}, "notes_on_the_results": {"notes": ["By Löwdin's projections, Nb's d orbitals hold 4.43 electrons, and dxy + dx²−y² − (dxz + dyz)/2 − dz² is +0.11, with z along the axis of Vzz. These counts move charge from anions to cations, so they compare only between sites with like neighbours, and to about 0.03 electron. A positive imbalance makes Vzz more positive, but uneven p orbitals, which aren't counted, often outweigh it.", "At Ni1, Ni2, Ni3, Ni4 and Ge, a coarser mesh of k-points may change the gradient by up to a quarter, or by 0.04 × 10²¹ V/m² where it is small."]}, "run_times": {"this_property": ["Our DFT code, r²SCAN single point with electric field gradients (12 atoms, 1,296 k-points): 37 s on 16 vCPUs (Intel Xeon).", "Our DFT code, r²SCAN single point with electric field gradients (12 atoms, 726 k-points): 64 s on 4 vCPUs (Intel Xeon).", "Our DFT code, r²SCAN single point (12 atoms, 726 k-points): 73 s on 4 vCPUs (Intel Xeon).", "Together these used 19 vCPU-minutes."]}}